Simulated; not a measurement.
{"formula": "Ta4NiAl", "space_group": "P4/mcc", "property": "relaxed structure and formation energy", "method": {"name": "r²SCAN", "program": "dft", "known_error": "On alloys and other crystals with few anions or none in our tests, it missed measured formation enthalpies by 0.05 eV per atom and volumes by 1.5% on average. Its competing phases and elements may have used any of our builds. Put on one zero, their energies agreed within 0.13 meV per atom in nine of ten, but about one magnetic run in fifty ended in another state."}, "notes": ["A learned potential took the relaxation's first steps, and DFT finished it. No distortion of lower symmetry was looked for, except any that an order of spins or orbitals brings, so the crystal may be unstable against one.", "The values with spin–orbit coupling rest on a further run, with no atom moved. All the others leave it out.", "The hull is built from a list of measured and predicted phases of these elements, in the same method. Most of those were relaxed by a learned potential and then loosely by DFT, which in a few left the potential's cell as it was.", "In our tests the cohesive energies of 22 transition metals missed by 0.4 eV per atom on average, and a compound carries its elements' errors in proportion.", "The states at the Fermi level are averaged over about 0.1 eV.", "The formation energy is relative to bcc Ta, ferromagnetic fcc Ni and fcc Al.", "Our list of phases has no other structure of this formula, so none was compared."], "values": {"formation_energy_eV_per_atom": -0.231, "energy_above_hull_meV_per_atom": 46, "cohesive_energy_eV_per_atom": 6.91, "band_gap_eV": 0.0, "states_at_fermi_level_per_eV_per_atom": 0.7, "unenhanced_sommerfeld_coefficient_mJ_per_K2_per_mol_of_atoms": 1.64, "density_g_per_cm3": 13.7, "volume_Å3_per_atom": 16.35, "magnetic_order": "none", "formation_energy_with_spin_orbit_eV_per_atom": -0.24, "band_gap_with_spin_orbit_eV": 0.0, "states_at_fermi_level_with_spin_orbit_per_eV_per_atom": 0.69, "dimensions_of_bonding": 3, "is_polar": false, "nearest_neighbours_Å": {"Al–Al": 2.48, "Ni–Ni": 2.48, "Ta–Ni": 2.59}, "neighbours": {"Ta": "2 Ni at 2.59 Å, 2 Al at 2.77 Å and 11 Ta at 2.79 to 3.50 Å", "Ni": "2 Ni at 2.48 Å and 8 Ta at 2.59 Å", "Al": "2 Al at 2.48 Å (180° apart) and 8 Ta at 2.77 Å"}, "lowest_mixture_of_other_formulas": [{"formula": "Ta2Al", "space_group": "P4_2/mnm", "share_of_atoms": 0.5, "formation_energy_eV_per_atom": -0.302, "structure_is_from": "the Materials Project"}, {"formula": "Ta2Ni", "space_group": "I4/mcm", "share_of_atoms": 0.5, "formation_energy_eV_per_atom": -0.253, "structure_is_from": "the Materials Project"}], "energy_above_that_mixture_meV_per_atom": 46}, "structure": {"cell": {"a": 6.292, "c": 4.954}, "sites": [["Ta", "8m", 0.1445, 0.332, 0], ["Ni", "2a", 0, 0, 0.25], ["Al", "2c", 0.5, 0.5, 0.25]], "relaxed_in": "r²SCAN", "before_relaxation": {"source": "a calculated one from the Alexandria database", "space_group": "P4/mcc", "cell": {"a": 6.334, "c": 4.976}, "sites": [["Ta", "8m", 0.1444, 0.3323, 0], ["Ni", "2a", 0, 0, 0.25], ["Al", "2c", 0.5, 0.5, 0.25]]}}, "notes_on_the_results": {"notes": ["The relaxed crystal is itself among the listed phases, one from Alexandria.", "No lower state came from starting with parallel spins."]}, "run_times": {"relaxation_and_ground_state": ["The learned potential PET-OMat, first guess at the structure, which DFT may not use (12 atoms): 14 s on 4 vCPUs (AMD EPYC).", "r²SCAN single point, 5 runs (12 atoms): from 6 s (160 k-points, light settings) to 17 s (160 k-points, spin-polarised, light settings) on 4 vCPUs, summing to 59 s.", "r²SCAN relaxation (12 atoms, 180 k-points, 5 steps): 12 s on 4 vCPUs (AMD EPYC 9R45).", "r²SCAN single point with band energies (12 atoms, 250 k-points, bands at 115 k-points): 16 s on 4 vCPUs (AMD EPYC 9R45).", "r²SCAN single point with density of states (12 atoms, 108 k-points, 864-point k-mesh for the density of states): 11 s on 4 vCPUs (Intel Xeon 6975P-C).", "r²SCAN+SOC single point with density of states (12 atoms, 108 k-points, 864-point k-mesh for the density of states): 2.1 min on 4 vCPUs (Intel Xeon Platinum 8375C).", "Together these used 16 vCPU-minutes."]}}